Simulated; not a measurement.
{"formula": "ZrTiF6", "space_group": "R-3m", "property": "electronic permittivity and Born charges", "method": {"name": "HSE06 perturbation theory, with the ions held, on the structure from r²SCAN+U (U = 1.4 eV on Ti), in its magnetic order and averaged over that order's domains", "program": "dft", "known_error": "In our tests of HSE06 on 15 magnetic insulators, beside four in which it gave no value or didn't finish, the electronic permittivity was typically 6% from the measured one, and no crystal's mean error was much over 10%, except in two compounds of Eu, whose values were 20 and 51% too high."}, "notes": ["The indices and the reflectance, at normal incidence, hold well below the gap and above the vibrations, and the polarisability is by Clausius and Mossotti's relation. A single permittivity is a mean over directions, and the single index and the reflectance follow from the mean electronic permittivity. The principal indices are listed lowest first, and the birefringence is their spread.", "Tensors have x along a and y in the plane of a and b, and a Born tensor is that of the atom at its site's listed position, with a row for each direction of the field.", "The structure's stability wasn't tested in HSE06.", "The remaining notes are on the crystal's structure and ground state.", "In our tests on five chlorides and bromides, the gap in r²SCAN with a U was up to 1.5 eV too narrow. We have tested no fluoride, whose gap may be several eV too narrow.", "r²SCAN+U can choose the wrong magnetic order, or give one to a crystal that really has none.", "With a U, an order of the d orbitals can distort a crystal far more than it really does."], "caution": "Some of these results are doubtful; see the notes after them.", "structure": {"cell": {"a": 5.866, "c": 14.2}, "sites": [["Zr", "3a", 0, 0, 0], ["Ti", "3b", 0, 0, 0.5], ["F", "18h", 0.1622, 0.8378, 0.082]], "relaxed_in": "r²SCAN+U (U = 1.4 eV on Ti)", "starting_structure": "a measured one from the Crystallography Open Database"}, "values": {"electronic_permittivity": 2.43, "refractive_index": 1.56, "principal_refractive_indices": [1.548, 1.563, 1.563], "birefringence": 0.015, "reflectance_below_the_gap": 0.048, "electronic_polarisability_Å3_per_formula_unit": 10.9, "electronic_permittivity_tensor": [[2.44, 0, 0], [0, 2.44, 0], [0, 0, 2.4]], "born_charges_e": [{"site": "Zr", "mean": 4.92, "tensor": [[4.95, 0, 0], [0, 4.95, 0], [0, 0, 4.84]]}, {"site": "Ti", "mean": 2.21, "tensor": [[2.2, 0, 0], [0, 2.2, 0], [0, 0, 2.21]]}, {"site": "F", "mean": -1.19, "tensor": [[-1.51, 0.55, -0.7], [0.55, -0.87, 0.4], [-0.73, 0.42, -1.18]]}]}, "ground_state": {"method": "r²SCAN+U", "program": "dft", "energy_above_hull_meV_per_atom": 34, "magnetic_order": "antiferromagnetic"}, "notes_on_the_results": {"notes": ["Where the gap without exact exchange is narrow or closed, as it is here, HSE06's electronic permittivity can be far off.", "The remaining notes are on the crystal's structure and ground state.", "The crystal's structure is within 0.1 Å of space group Fm-3m.", "The crystal's relaxation began in space group Fm-3m with 8 atoms in the primitive cell, and didn't keep that symmetry."]}, "run_times": {"this_property": ["HSE06 single point (16 atoms, 18 k-points, spin-polarised): 1.9 min on 16 vCPUs (AMD EPYC).", "HSE06 DFPT permittivity and Born charges with their ground state (16 atoms, 18 k-points, 96-point k-mesh for the field's response in a reduced basis, 2×2×2 k-mesh for the exact exchange in that response, spin-polarised): 65 min on 32 vCPUs (AMD EPYC).", "Together these used 35 vCPU-hours."]}}